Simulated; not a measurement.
{"formula": "Sc4HfN4", "space_group": "R-3m", "property": "phonon-limited electrical resistivity", "method": {"name": "Harmonic phonons and their coupling to the electrons by linear response in PBEsol, with spin–orbit coupling, and then the Boltzmann equation, whose result our own script scales to the converged plasma energy", "program": "dft", "known_error": "In our tests on 16 heavy metals it gave 0.6 to 1.3 times the measured resistivities, and typically 0.85 times."}, "notes": ["The mesh of phonons stands for a supercell 13 Å wide. The electrons' smearing of 0.4 eV, with which the phonons were calculated, can hide a weak charge-density wave. For the sums over the Fermi surface, the phonons and their coupling were interpolated onto a much denser mesh.", "The resistivity that is given without an axis is the inverse of the conductivity's mean over directions, the mean free path is a mean too, and the plasma energy a root mean square.", "In our tests on 19 superconductors, which were without spin–orbit coupling, λ in PBEsol missed the value inferred from experiment by a factor of 1.4 on average.", "It's in PBEsol since we don't run r²SCAN's linear response with spin–orbit coupling."], "caution": "Some of these results are doubtful; see the notes after them.", "structure": {"cell": {"a": 3.2, "c": 39.372}, "sites": [["Sc", "6c", 0, 0, 0.204], ["Sc", "6c", 0, 0, 0.3995], ["Hf", "3a", 0, 0, 0], ["N", "6c", 0, 0, 0.0999], ["N", "6c", 0, 0, 0.3012]], "relaxed_in": "r²SCAN", "starting_structure": "a calculated one, made by putting other elements into a structure from the Materials Project or the Crystallography Open Database and relaxing it with the learned potential PET-OMat"}, "values": {"resistivity_300K_microohm_cm": 24, "resistivity_by_axis_300K_microohm_cm": {"a": 17, "c": 92}, "resistivity_rise_300K_percent_per_K": 0.48, "resistivity_77K_microohm_cm": 1.2, "resistivity_of_8nm_wire_along_best_of_three_axes_300K_microohm_cm": 29, "current_weighted_mean_free_path_300K_nm": 7.5, "drude_lifetime_300K_fs": 15, "electronic_thermal_conductivity_by_wiedemann_franz_300K_W_per_m_K": 31, "plasma_energy_eV": 3.8, "plasma_energy_by_axis_eV": {"a": 4.4, "c": 1.8}, "root_mean_square_fermi_speed_1e6_m_per_s": 0.44, "states_of_both_spins_at_fermi_level_per_eV_per_atom": 0.35, "electron_phonon_coupling_lambda": 0.34, "transport_electron_phonon_coupling": 0.37, "phonon_energy_below_which_half_of_the_transport_coupling_lies_meV": 40, "phonon_energy_below_which_half_of_the_resistivity_at_77K_lies_meV": 23}, "ground_state": {"method": "r²SCAN", "program": "dft", "energy_above_hull_meV_per_atom": 47, "magnetic_order": "none"}, "notes_on_the_results": {"notes": ["The values aren't for the structure given, but for the one to which it relaxes again in PBEsol without spin–orbit coupling, where its volume is 2.1% smaller.", "In μΩ cm, the resistivity is 1207 times the transport coupling, λ_tr, over the square of the plasma energy in eV, times 0.78 for how fully 300 K excites the phonons, and times 0.95 for the rest: the current favours the states that scatter least, and the bands change within kT of the Fermi level. The rise with temperature and the value at 77 K are by Ziman's formula, which at 77 K lay 10 to 80% above the full Boltzmann equation in our tests.", "The wire is a square one along a, the best of three directions at right angles, whose walls scatter every electron diffusely. Wires in other directions may differ: in our two tests on cubic metals, they gave up to 7% more in NiAl, and about twice as much in ReO₃.", "The mean free path isn't scaled to the converged plasma energy, and its convergence with the mesh for the Fermi surface wasn't checked. With an eighth of the points on the mesh for the Fermi surface, the resistivity comes out within 1%, and the wire's differs by 1%. The full mesh's density of states is within 3% of the converged one. The phonons' own mesh wasn't refined. At q = (0, 0, 1.5) and q = (0.5, 0, 0.5) in the reciprocal axes of the cell that is given, where a distortion would double the primitive cell, the phonons are merely interpolated, so an instability there could be missed."]}, "run_times": {"this_property": ["PBEsol single point, 2 runs (9 atoms): 5 s (100 k-points) and 10 s (1,024 k-points) on 4 vCPUs (Intel Xeon).", "PBEsol relaxation (9 atoms, 361 k-points, 6 steps): 9 s on 4 vCPUs (Intel Xeon).", "PBEsol relaxation (9 atoms, 1,024 k-points, 4 steps): 6 s on 16 vCPUs (AMD EPYC).", "PBEsol+SOC DFPT electron–phonon coupling with its ground state, Boltzmann resistivity and Eliashberg equations (9 atoms, 432 k-points, 16-point q-mesh, 8,192-point fine k- and q-mesh): 99 min on 60 vCPUs (Intel Xeon).", "Together these used 99 vCPU-hours."]}}